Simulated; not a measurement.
{"formula": "Ba3Ga4Si2", "space_group": "C2/m", "property": "surface energy and work function", "of": {"face": "(2 0 -1)", "termination": "Ga, with Ba at 0.35 Å beneath it as cut"}, "method": {"name": "r²SCAN on a slab", "program": "dft", "known_error": "In our r²SCAN tests, work functions were 0.2 eV too low on average and up to 0.7 (37 faces of 16 crystals), and five elements' mean surface energies within 21% of measurement; compounds' are untested."}, "notes": ["The surface stress is rough: in our test on one face of a metal, it went from 0.8 to 1.9 N/m with the mesh and the thickness.", "The cut breaks 17.0 Ba–Ga (3.54 to 3.59 Å), 8.5 Ba–Ba (4.33 Å), 6.4 Ga–Ga (2.47 to 2.48 Å) and 4.2 Ba–Si (3.62 Å) bonds per nm², for the two new faces together.", "The slab is bare and stoichiometric. A learned potential (PET-OMat) chose its cut and starting positions, from which r²SCAN relaxed it. A reconstruction may have been missed, and no other thickness was tried."], "structure": {"cell": {"a": 12.694, "b": 4.308, "c": 9.047, "beta": 91.33}, "sites": [["Ba", "2a", 0, 0, 0], ["Ba", "4i", 0.3305, 0, 0.3343], ["Ga", "4i", 0.0534, 0, 0.3869], ["Ga", "4i", 0.2748, 0, 0.9434], ["Si", "4i", 0.388, 0, 0.7232]], "relaxed_in": "r²SCAN", "starting_structure": "a calculated one from the Alexandria database", "slab": {"atoms": 27, "thickness_A": 15.8, "surface_cell": {"a": 4.31, "b": 11.14, "gamma": 78.9}}}, "values": {"surface_energy_J_per_m2": 0.86, "work_function_eV": 3.3, "tensile_surface_stress_averaged_over_directions_N_per_m": 0.9, "outer_atoms_move_out_from_slab_middle_A": {"Ga": -0.05}}, "ground_state": {"method": "r²SCAN", "program": "dft", "energy_above_hull_meV_per_atom": 1, "magnetic_order": "none"}, "notes_on_the_results": {"notes": ["Another cut of this face gives 0.83 J/m², as the mean of its two sides.", "Another cut of this face gives 0.86 J/m², as the mean of its two sides."]}, "run_times": {"this_property": ["The learned potential PET-OMat, first guess at the structure, which DFT may not use (9 atoms): 7 s on 4 vCPUs (AMD EPYC).", "The learned potential PET-OMat, screening and relaxations of candidate slabs, 3 runs (at most 112 atoms): from 44 s (1 face) to 2.8 min (15 faces) on 16 vCPUs, summing to 4.7 min.", "r²SCAN relaxation in a fixed cell, 6 runs (cell with vacuum): from 21 s (18 atoms, 81 k-points, 5 steps) to 2.0 min (27 atoms, 36 k-points, 8 steps) on 16 vCPUs, summing to 7.0 min.", "r²SCAN single point, 10 runs: from 18 s (18 atoms, 169 k-points, cell with vacuum) to 2.0 min (27 atoms, 65 k-points, cell with vacuum) on 16 vCPUs, summing to 6.7 min.", "Together these used 4.9 vCPU-hours.", "These runs were for 6 cuts of its faces together."]}}